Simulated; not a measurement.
{"material": "amorphous Zr₈₉Ta₁₁ oxide", "nominal_atomic_percent": {"O": 67.27, "Ta": 3.6, "Zr": 29.13}, "how_its_cells_were_made": "The learned potential PET-MAD-S 1.6 cooled 6 melts of about 100 atoms (starting temperature 3400 to 3900 K) at 75 to 750 K/ps, with its pressure corrected to DFT's, to 45% of their starting temperature, and then to 300 K in a few ps. VASP, in r²SCAN+rVV10 without spin, then relaxed each glass's atoms and volume at 0 K. Springs kept the hot anions from pairing. So fast a quench leaves more disorder than a real glass has, and the composition may really crystallise or unmix.", "cell": "Number 3 of 6. One cell's values scatter about the glass's.", "atoms_in_the_cell": {"O": 68, "Ta": 4, "Zr": 29}, "structure": {"method": "A learned potential's quench, last relaxed in r²SCAN+rVV10 by our DFT code.", "cubic_cell_side_angstrom": 10.803, "positions_angstrom": {"O": [[6.39, 5.24, 2.98], [1.37, 4.41, 8.89], [10.72, 2.56, 2.46], [5.76, 6.63, 0.74], [4.15, 8.68, 2.27], [5.41, 1.31, 10.04], [3.19, 6.13, 9.09], [3.61, 4.78, 3.4], [6.71, 7.7, 2.66], [6.5, 1.74, 6.69], [10.77, 8.59, 1.61], [7.5, 5.36, 10.04], [2.38, 9.99, 9.07], [2.03, 0.46, 1.98], [3.74, 1.17, 7.5], [5.0, 9.84, 8.1], [0.92, 1.01, 4.53], [8.68, 4.3, 1.27], [6.17, 3.76, 0.45], [8.78, 6.12, 3.03], [9.27, 0.62, 3.88], [0.19, 2.76, 6.37], [8.17, 8.08, 4.78], [5.48, 0.16, 2.12], [10.32, 2.78, 10.37], [4.39, 9.52, 10.55], [1.72, 10.17, 6.43], [5.94, 2.44, 3.91], [2.88, 5.32, 6.4], [10.07, 9.68, 9.8], [0.76, 7.87, 8.48], [3.82, 2.18, 2.46], [5.29, 6.64, 4.95], [3.29, 6.31, 1.35], [0.96, 6.22, 2.67], [3.8, 4.11, 10.53], [5.33, 7.3, 8.92], [7.14, 9.71, 6.87], [1.54, 3.85, 1.15], [7.93, 9.91, 2.01], [4.22, 9.57, 5.02], [1.94, 9.41, 3.54], [8.27, 1.26, 9.5], [5.09, 4.03, 5.57], [0.0, 4.48, 4.12], [2.95, 7.13, 3.93], [0.03, 5.78, 0.15], [10.42, 0.43, 1.08], [6.8, 10.74, 4.65], [3.79, 1.17, 4.89], [8.71, 7.45, 8.84], [3.33, 7.78, 7.15], [2.88, 1.53, 10.47], [8.26, 2.71, 4.38], [7.81, 4.75, 5.97], [8.61, 3.59, 8.46], [2.33, 3.24, 5.01], [7.12, 9.41, 10.31], [5.75, 4.79, 8.07], [10.23, 5.36, 7.57], [7.85, 1.66, 1.2], [1.81, 7.72, 10.76], [8.62, 7.31, 0.8], [9.8, 10.37, 6.87], [1.06, 6.94, 5.69], [6.93, 6.9, 6.93], [10.18, 9.14, 4.07], [0.89, 1.3, 8.22]], "Ta": [[3.97, 0.37, 9.24], [6.8, 3.14, 5.57], [4.03, 3.1, 4.15], [7.48, 5.83, 1.39]], "Zr": [[5.38, 10.77, 6.26], [10.63, 3.25, 8.35], [8.08, 3.06, 10.42], [1.02, 1.89, 0.71], [10.36, 7.7, 10.37], [10.57, 4.63, 2.02], [8.64, 10.79, 0.07], [5.95, 9.15, 1.23], [1.36, 6.14, 7.6], [2.46, 8.56, 5.44], [8.64, 9.96, 5.37], [8.23, 5.6, 8.02], [3.38, 8.22, 9.28], [1.98, 7.85, 2.05], [1.93, 1.45, 6.28], [0.44, 10.09, 8.17], [7.38, 1.09, 3.06], [6.93, 8.52, 8.43], [0.27, 10.61, 2.95], [7.27, 6.36, 4.72], [4.71, 6.58, 2.84], [4.57, 2.49, 0.6], [10.31, 2.54, 4.47], [1.83, 5.4, 4.5], [5.32, 5.33, 9.93], [3.67, 10.73, 3.15], [4.72, 6.1, 6.88], [8.96, 8.17, 2.74], [2.1, 5.37, 10.72]]}}, "density": {"method": "The volume that VASP's r²SCAN+rVV10 gave after the learned potential's quench.", "known_error": "It was 4% from the measured density (root mean square) in 45 oxide glasses and dense films.", "g_per_cm3": 5.87}, "thermal_conductivity": {"method": "Calculated by the harmonic theory of Allen and Feldman, in r²SCAN+rVV10 without spin, by our plane-wave PAW DFT code. That relaxed the cell's atoms again at its volume, to 0.003 eV/Å, and found its force constants by perturbation theory, at 500 eV and Γ. They were interpolated to 4×4×4 wavevectors, with the long-ranged forces of the Born charges. A mode's diffusivity sums its couplings to the others by the heat flux, and we gave that sum's delta function a Gaussian's standard deviation of 1.1 meV, which is four spacings of the lower half of the modes. The modes have Bose–Einstein statistics, and the structure is frozen at every temperature. Anharmonicity, the long free paths of sound waves, any electrons' heat and a film's interfaces are left out.", "known_error": "It usually reads low, and it failed its check on films. For about 55 bulk oxide glasses at room temperature, it gave a median 0.8 of the measured value, and 0.65 to 1.1 for eight in ten. About a quarter of those were measured as diffusivities, which we multiplied by our own heat capacities. For 19 oxide and nitride films the median was 0.8 too, but that range was 0.5 to 1.6, and it predicted the changes between one laboratory's films no better than assuming none. In–Zn and In–Ga–Zn oxides read 0.45 to 0.75, and no oxide of Hf or Zr could be checked. Other temperatures are nearly unchecked, and the cold values can be much lower still, as Si₃N₄'s was at 100 K.", "at_300_k_w_per_m_k": 0.993, "along_x_y_and_z_at_300_k_w_per_m_k": [1.01, 0.978, 0.993], "by_temperature_w_per_m_k": {"100 K": 0.459, "150 K": 0.667, "200 K": 0.816, "250 K": 0.92, "300 K": 0.993, "400 K": 1.08, "500 K": 1.13, "600 K": 1.16}}, "dielectric_response": {"method": "Perturbation theory in r²SCAN+rVV10 by our DFT code, on a shifted 2×2×2 mesh, with the ions' part from the harmonic modes at Γ. One soft mode can dominate that part in a cell.", "known_error": "These weren't themselves checked against measurements. In 356 oxide cells both constants were a median 2% above those of a method in VASP, whose static constant erred by about 25% against measured oxides. That one was 1.6 to 1.8 times too high for five of nine films with much La or Zr, and only 0.4 to 0.6 of the four highest measured constants, those of Nb₂O₅, SrTa₂O₆, LaLuO₃ and a bismuth borate.", "electronic_dielectric_constant": 4.7, "static_dielectric_constant": 20.5, "mean_born_charges_e": {"O": -2.55, "Ta": 5.76, "Zr": 5.18}}, "notes_on_the_results": {"remarks": ["1 of the 6 melts showed Bragg peaks at first, and ended amorphous only when cooled again, faster."]}, "run_times": ["r²SCAN+rVV10 relaxation, perturbation theory with a field and Allen–Feldman sums in our DFT code (101 atoms): 623 s on 16 vCPUs (AMD EPYC)."]}